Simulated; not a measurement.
{"formula": "SrAg2SiSeS3", "space_group": "P1", "property": "lattice thermal conductivity", "of": {"temperature_K": 600}, "method": {"name": "the phonons' Boltzmann equation with three-phonon, four-phonon and isotope scattering, and wave-like tunnelling between branches, on forces from r²SCAN", "program": "The DFT code, phono3py 4.13 and FourPhonon 1.3, with our own scripts for the force constants", "known_error": "In our tests near 300 K, some in PBEsol, crystals that were too anharmonic for this method or had imaginary modes came out at 0.3 to 4 times the measured value."}, "notes": ["Se and S are ordered here on sites with like surroundings, over which a real sample may mix them at random. The conductivity is the ordered model's. Scattering by disorder is left out, so the disordered alloy's may be several times lower, above all where it mixes unlike masses.", "An element's sites are numbered in the order in which the structure lists them.", "Wavevectors q are in the reciprocal axes of the conventional cell.", "The remaining notes are on the crystal's structure and ground state.", "r²SCAN puts Cu's and Ag's filled d levels too high, so such a compound's gap is typically 0.6 to 1.1 eV too narrow, and can close."], "caution": "Some of these results are doubtful; see the notes after them.", "structure": {"cell": {"a": 6.167, "b": 6.19, "c": 6.189, "alpha": 111.87, "beta": 102.84, "gamma": 112.93}, "sites": [["Ag", "1a", 0, 0, 0], ["Ag", "1a", 0.4114, -0.0004, 0.3831], ["Sr", "1a", 0.2029, 0.5058, 0.6864], ["Si", "1a", 0.688, 0.4887, 0.1705], ["Se", "1a", 0.0402, 0.8768, 0.5289], ["S", "1a", 0.352, 0.493, 0.2], ["S", "1a", 0.6769, 0.1353, 0.1571], ["S", "1a", 0.7204, 0.4972, 0.838]], "relaxed_in": "r²SCAN", "starting_structure": "a calculated one from the Open Quantum Materials Database"}, "values": {"conductivity_W_per_m_K": null}, "ground_state": {"method": "r²SCAN", "program": "dft", "energy_above_hull_meV_per_atom": 16, "magnetic_order": "none"}, "notes_on_the_results": {"notes": ["The conductivity isn't settled, since at 600 K the calculated widths of its phonons are on average 23.5% of their frequencies, counting none as over 100%, and we trust this perturbation theory only up to 8%. Without four-phonon scattering, whose calculated rates are unsure once they are so high, the mean width would be 10.6%. The fitted force constants give no imaginary phonon.", "The solution itself came to 0.39 W/(m K), as a mean over directions. That and the figures below may be far off, and count as no values. In our tests, crystals that were too anharmonic mostly came out at 0.4 to 0.9 times their measured conductivities, but CuI at 4 times. The force constants were fitted to the forces in 296 randomly displaced supercells, with Born charges found by perturbation theory with r²SCAN.", "By direction, the solution came to 0.39 W/(m K) along a, 0.41 along b and 0.38 along c, and its principal values are 0.32, 0.35 and 0.50. The lowest lies 11° from the normal to a and b.", "The heat capacity is 1.77 MJ/(m³ K). In displacements as large as classical thermal motion's, the cubic forces are 28% of the harmonic ones. The strongest bonds set that figure, which says little of a loosely held atom. Over all the modes, most of which carry little heat, the phonons' widths are on average 23.5% of their frequencies, and would be 10.6% without four-phonon scattering. Four-phonon collisions make 31% of the scattering of those that carry the heat.", "Half of the heat is carried by phonons below 26 cm⁻¹, and nine tenths below 158, in a spectrum that reaches 534 and whose widest gap runs from 347 to 447. Half is carried by free paths of over 3.7 nm, in modes that hold 0.49% of the heat capacity. Half is carried by phonons that are faster than 1.7 km/s, and half by those that live longer than 2.2 ps. These medians follow whichever modes still carry the heat, so more scattering can raise them.", "By frequency, in steps of 50 cm⁻¹ from zero, the shares of the heat are 67, 16, 5, 4, 1 and 1%, with 5% above 300. By branch, counted from the lowest at each wavevector, the first 6 carry 18, 30, 19, 0, 1 and 2%, and the other 18 together 29%.", "These are the 8 modes with the largest shares of the heat on this mesh of 1,331 wavevectors, each with its number of equivalent wavevectors, its frequency, speed and lifetime, and their joint share: branch 3 at q = (1/11, 0, 0), ×2, 25 cm⁻¹, 4.1 km/s, 5.6 ps, 3.7%; branch 3 at q = (0, 1/11, −1/11), ×2, 25 cm⁻¹, 4.2 km/s, 5.4 ps, 3.6%; branch 2 at q = (0, 1/11, 0), ×2, 13 cm⁻¹, 2.1 km/s, 16 ps, 2.8%; branch 3 at q = (1/11, 0, −1/11), ×2, 26 cm⁻¹, 4.1 km/s, 3.1 ps, 2.0%; branch 2 at q = (1/11, 0, −1/11), ×2, 13 cm⁻¹, 1.9 km/s, 14 ps, 2.0%; branch 3 at q = (1/11, −1/11, 0), ×2, 22 cm⁻¹, 3.4 km/s, 4.5 ps, 2.0%; branch 3 at q = (0, 0, 1/11), ×2, 21 cm⁻¹, 3.3 km/s, 3.9 ps, 1.7%; branch 2 at q = (1/11, −1/11, 1/11), ×2, 16 cm⁻¹, 2.0 km/s, 11 ps, 1.6%. The modes nearest Γ also stand for the longer waves that the mesh misses, so their shares, and those of the lowest frequencies, depend on the mesh. The four-phonon rates are sampled at random, so the lifetime and share of a mode that is scattered mostly that way can be far off.", "It would be 24% higher without four-phonon scattering, the same with one isotope of each element, and the same by relaxation times. Tunnelling between modes gives 59% of it, or 0.23 W/(m K), which is left out of the shares of the heat above. Our own correction for the longest sound waves, which phono3py's mesh samples poorly, gives 6% of the conductivity. In grains of 100 nm, whose walls scatter every phonon, it is 0.38 W/(m K), or 97% as much. That includes 0.23 W/(m K) of tunnelling, which was calculated again with the walls' scattering added to the modes' widths. Of the heat in those grains, tunnelling aside, half is carried below 29 cm⁻¹ and nine tenths below 164, and the lowest three branches carry 65%. With tunnelling, the conductivity within such a grain is 0.37 W/(m K) along a, 0.39 along b and 0.37 along c. Tunnelling isn't calculated again for the mean values without four-phonon scattering and with one isotope of each element, but is held at 0.23 W/(m K).", "By the fitted force constants, the lowest optical mode at Γ is 49 cm⁻¹, moving the atoms mostly along b, with 51% of its kinetic energy on Ag (36% on Ag2 and 15% on Ag1), 22% on Se and 21% on Sr; and the lowest mode of the waves that double the cell, at q = (1/2, 1/2, 1/2), is 31 cm⁻¹, with 99% of its kinetic energy on Ag (52% on Ag2 and 48% on Ag1). Under 40 cm⁻¹ the fit can be off by tens of cm⁻¹, and can hide a weak instability. A mode can be low because its atoms are heavy, so these shares needn't show which atom is held most loosely.", "At 600 K its phonons are strongly damped. Heat then also shifts their frequencies, which is left out, and can change the value by a third or more.", "A separate calculation of its harmonic spectrum, by frozen waves, found no imaginary mode at its own wavevectors."]}, "run_times": {"this_property": ["Drawing of randomly displaced supercells: 2 s on 4 vCPUs (AMD EPYC).", "r²SCAN single point, 156 runs: from 6 s (40 atoms, 9 k-points) to 18 s (40 atoms, 12 k-points) on 16 vCPUs, summing to 28 min.", "r²SCAN single point, 144 runs: from 10 s (24 atoms, 9 k-points) to 28 s (32 atoms, 9 k-points) on 4 vCPUs (AMD EPYC), summing to 42 min.", "r²SCAN DFPT permittivity and Born charges with their ground state (8 atoms, 5×5×5 k-mesh, further k-points of its own for the field's response): 49 s on 16 vCPUs (AMD EPYC).", "phono3py and FourPhonon, phonon Boltzmann transport with three-phonon scattering and randomly sampled four-phonon processes, after a fit of force constants to given forces (8 atoms, 1,331 three-phonon q-points): 16 min on 16 vCPUs (Intel Xeon).", "Together these used 15 vCPU-hours."]}}